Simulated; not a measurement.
{"material": "amorphous SiO₂/largely crystalline HfO₂ with an oxide layer of 75% Mg and 25% La", "family": "dipole layers between amorphous silica and largely crystalline hafnia", "design": {"dopant": "La", "codopant": "Mg", "share": 75}, "added_cations_1e14_per_cm2": {"La": 1.81, "Mg": 5.44}, "method": "Learned potentials made this structure. NEP89 quenched the two films, and PET-MAD relaxed them, and then, with every mass set to 25 u, melted the middle of the stack at 5000 K, held it at 3200 K for 4.5 ps, cooled it to 1400 K in 9 ps and then to 100 K, and relaxed it. r²SCAN at 500 eV (PAW, Γ point, dipole correction) then relaxed it for up to 12 steps, towards 0.12 eV/Å. Atoms tagged 0 stayed where the potentials put them, and those tagged 2 moved as one body. The undoped stacks' and crystalline oxides' values were calculated beforehand in the DFT code, with the same PAW files. A threshold shift is the vacuum step of a blank, which is the same stack with a layer of HfO₂, less this stack's.", "check_against_measurements": "This method missed its check: for six elements, differences between mean shifts were 0.32 V off, where 0.25 was allowed and predicting no change gives 0.44. That supports a large change's direction, and not its size. The other quantities are unchecked.", "limits": "There is no silicon channel, gate metal or fixed charge, and the layer was put at the interface by hand. The potentials have no explicit long-range electrostatics. PET-MAD's energies favour large dipoles more than r²SCAN's do, so it probably exaggerates differences between layers. The slab's free faces can set its gap. The melt's height is fixed by an assumed volume for each oxide, which the added thickness mostly repeats.", "note": "This is one small glass. Its step scatters from glass to glass by 0.6 to 1.2 V, depending on the layer, so only the mean of many is a prediction. A state's shares are as the DFT code divides it among the atoms, and another division would give other shares.", "zero_of_the_shifts": "The blank only adds HfO₂ to HfO₂, which should shift nothing, yet its vacuum step lies 0.26 ± 0.05 V from that of the stack with no layer, for an unknown cause. So the zero of these shifts is unsure by about that much, and those from the blank were mostly more negative than the measured ones.", "threshold_shift_of_all_cells_V": {"mean": -0.414, "standard_error": 0.083, "cells": 127, "mean_from_the_stack_with_no_layer": -0.152}, "r2SCAN": {"vacuum_step_hafnia_less_silica_eV": 0.357, "slab_gap_eV": 3.577, "highest_filled_state_shares": {"O": 0.96, "Si": 0.0, "Hf": 0.04, "Mg": 0.0, "La": 0.0}, "lowest_empty_state_shares": {"O": 0.55, "Si": 0.1, "Hf": 0.19, "Mg": 0.06, "La": 0.11}, "threshold_shift_V": -2.187, "largest_force_left_eV_per_angstrom": 0.091, "dopants": {"La": {"effective_coordination_number": 4.66, "oxygen_bond_angstrom": 2.4, "share_of_its_oxygens_on_Si": 0.5, "share_of_its_oxygens_on_Hf": 0.75}, "Mg": {"effective_coordination_number": 4.26, "oxygen_bond_angstrom": 2.027, "share_of_its_oxygens_on_Si": 0.5, "share_of_its_oxygens_on_Hf": 0.64}}, "Si_O_Si_bridges": 42, "oxygens_on_one_Si": 12, "O_O_bonds": 0}, "structure_from_the_learned_potentials": {"cell_angstrom": [10.5, 10.5, 28.0], "elements": "O O Si O O Si O O O O Si Si O Si O O Si Si Si O Si O O O Si Si O O O O Si Si O O O O Si O O O O O Si O Si Si O Si O O O O Si O O O O O O O O Si O Si Si Si O O Si O O O O O Hf O O O O O O Hf Hf Hf Hf O Hf Hf O O O O O O O Hf O Hf O O O O O O Hf O Hf Hf O O Hf O Hf O O O O O Hf Hf Hf O O Hf O O O Hf O O O Hf Hf O O Hf O O O O Hf Hf O O O Mg Mg O O Mg O Mg Mg O La Mg O O O La O", "tags": "10011100110111100111001010010100011010000001010000110001011001111111010121122121211112211111222221211221122211222122111111112222111221221211222211111111111111111", "positions_angstrom": [[8.758, 3.515, 9.513], [4.109, 6.675, 7.256], [1.584, 4.051, 7.779], [0.115, 7.121, 12.679], [7.575, 5.547, 10.73], [1.862, 4.011, 10.926], [2.352, 7.379, 5.502], [8.678, 5.124, 7.396], [1.857, 1.386, 9.468], [9.69, 0.993, 10.8], [1.629, 8.667, 6.223], [8.817, 4.528, 10.804], [1.695, 5.465, 11.734], [2.154, 8.251, 9.336], [8.866, 9.443, 12.169], [1.655, 8.47, 7.849], [7.398, 9.168, 8.312], [4.28, 7.766, 11.003], [8.381, 10.405, 11.069], [3.153, 3.266, 11.49], [3.836, 0.393, 6.08], [2.869, 3.189, 7.311], [4.246, 5.036, 13.084], [0.127, 3.354, 7.614], [9.382, 1.007, 15.046], [7.943, 5.652, 6.032], [7.91, 9.407, 5.212], [0.925, 7.746, 10.242], [6.96, 10.434, 7.392], [3.393, 7.271, 9.732], [5.672, 6.67, 7.675], [6.789, 10.482, 5.771], [5.194, 10.15, 5.53], [2.822, 9.658, 9.731], [5.256, 9.055, 10.826], [5.534, 3.272, 6.437], [0.482, 6.558, 11.241], [0.074, 8.82, 5.735], [6.182, 8.06, 8.371], [6.534, 6.389, 6.344], [7.602, 4.289, 5.159], [2.514, 9.981, 5.829], [3.943, 3.288, 6.081], [4.509, 1.004, 10.233], [9.007, 8.393, 5.938], [5.317, 0.102, 11.344], [3.984, 0.674, 7.686], [2.973, 6.073, 6.25], [8.116, 2.613, 7.062], [3.692, 1.853, 5.327], [0.709, 2.875, 11.257], [1.853, 4.358, 9.364], [9.042, 3.619, 7.91], [3.614, 4.779, 5.427], [7.008, 1.477, 5.126], [5.384, 6.579, 11.127], [8.846, 6.849, 5.385], [8.377, 1.511, 13.843], [8.881, 3.874, 12.274], [8.65, 8.45, 7.536], [5.913, 5.393, 8.643], [3.315, 0.61, 9.197], [1.476, 0.443, 12.031], [0.891, 1.244, 10.809], [4.559, 3.756, 12.119], [6.067, 5.378, 10.26], [10.027, 5.555, 10.455], [5.476, 3.998, 10.805], [7.038, 2.917, 5.896], [7.971, 9.692, 9.686], [1.665, 5.462, 7.001], [4.696, 0.099, 12.83], [0.604, 6.058, 22.867], [9.709, 9.911, 15.119], [5.654, 4.432, 18.611], [8.245, 7.799, 20.858], [5.524, 0.804, 21.054], [8.591, 7.362, 17.018], [8.289, 2.548, 22.813], [1.663, 8.602, 14.282], [0.599, 2.558, 22.872], [8.671, 4.279, 18.691], [1.982, 6.694, 13.831], [2.629, 4.274, 18.815], [7.433, 8.709, 16.179], [0.597, 9.561, 22.874], [6.997, 4.299, 22.44], [6.528, 1.336, 17.009], [3.082, 8.676, 16.965], [0.686, 0.556, 17.147], [9.322, 4.569, 16.811], [4.216, 5.906, 19.095], [8.245, 4.297, 20.855], [8.289, 9.544, 22.819], [5.524, 4.304, 21.05], [1.747, 7.809, 22.445], [0.274, 0.806, 21.056], [1.348, 9.394, 16.164], [2.995, 7.815, 20.858], [2.979, 3.303, 15.051], [9.594, 2.498, 19.193], [8.245, 0.796, 20.86], [5.524, 7.807, 21.052], [2.744, 0.355, 15.294], [4.811, 4.034, 14.92], [0.272, 7.809, 21.058], [4.409, 2.554, 21.339], [6.995, 7.799, 22.443], [6.275, 2.707, 15.474], [6.27, 10.423, 15.402], [1.745, 0.809, 22.448], [8.294, 6.043, 22.813], [9.66, 2.553, 21.342], [4.804, 0.838, 17.534], [5.848, 2.552, 22.867], [3.04, 9.56, 22.818], [4.759, 4.826, 16.857], [1.679, 3.047, 17.671], [0.057, 6.254, 17.026], [3.862, 6.835, 17.099], [9.508, 0.661, 18.316], [0.654, 6.014, 15.101], [2.048, 5.862, 17.632], [1.81, 2.065, 15.953], [2.996, 4.307, 20.854], [3.045, 6.059, 22.808], [3.042, 2.562, 22.816], [9.662, 6.053, 21.341], [7.037, 3.003, 18.204], [7.734, 10.238, 17.666], [6.897, 0.619, 11.501], [9.658, 9.556, 21.345], [6.994, 0.799, 22.445], [7.172, 5.637, 18.795], [5.852, 6.052, 22.864], [4.412, 6.056, 21.336], [9.852, 5.949, 19.101], [0.274, 4.304, 21.056], [4.211, 3.083, 19.135], [7.71, 7.983, 14.36], [1.75, 4.306, 22.443], [4.408, 9.556, 21.343], [5.847, 9.552, 22.871], [2.995, 0.813, 20.861], [8.803, 1.655, 16.416], [4.41, 9.977, 16.272], [6.286, 1.156, 13.802], [0.196, 1.964, 14.619], [9.668, 9.485, 19.271], [9.804, 2.204, 12.612], [3.564, 6.493, 15.108], [9.491, 8.491, 13.62], [8.736, 7.732, 18.936], [5.587, 7.909, 16.394], [5.661, 7.155, 13.776], [2.75, 10.123, 13.27], [0.469, 8.127, 17.264], [5.277, 2.775, 13.157], [6.485, 5.266, 14.579], [8.281, 4.012, 14.835], [3.459, 7.862, 12.401]]}, "structure_after_r2SCAN": {"cell_angstrom": [10.5, 10.5, 28.0], "elements": "O O Si O O Si O O O O Si Si O Si O O Si Si Si O Si O O O Si Si O O O O Si Si O O O O Si O O O O O Si O Si Si O Si O O O O Si O O O O O O O O Si O Si Si Si O O Si O O O O O Hf O O O O O O Hf Hf Hf Hf O Hf Hf O O O O O O O Hf O Hf O O O O O O Hf O Hf Hf O O Hf O Hf O O O O O Hf Hf Hf O O Hf O O O Hf O O O Hf Hf O O Hf O O O O Hf Hf O O O Mg Mg O O Mg O Mg Mg O La Mg O O O La O", "tags": "10011100110111100111001010010100011010000001010000110001011001111111010121122121211112211111222221211221122211222122111111112222111221221211222211111111111111111", "positions_angstrom": [[8.794, 3.531, 9.514], [4.109, 6.675, 7.256], [1.584, 4.051, 7.779], [0.273, 7.171, 12.695], [7.656, 5.601, 10.665], [1.923, 4.017, 10.913], [2.352, 7.379, 5.502], [8.678, 5.124, 7.396], [1.9, 1.4, 9.46], [9.769, 0.988, 10.792], [1.629, 8.667, 6.223], [8.874, 4.56, 10.798], [1.788, 5.471, 11.709], [2.211, 8.26, 9.327], [8.906, 9.397, 12.099], [1.655, 8.47, 7.849], [7.398, 9.168, 8.312], [4.379, 7.812, 10.968], [8.445, 10.415, 11.037], [3.236, 3.277, 11.421], [3.836, 0.393, 6.08], [2.869, 3.189, 7.311], [4.272, 5.072, 13.032], [0.127, 3.354, 7.614], [9.509, 1.014, 14.991], [7.943, 5.652, 6.032], [7.91, 9.407, 5.212], [1.0, 7.739, 10.235], [6.96, 10.434, 7.392], [3.474, 7.306, 9.708], [5.672, 6.67, 7.675], [6.789, 10.482, 5.771], [5.194, 10.15, 5.53], [2.867, 9.671, 9.715], [5.347, 9.104, 10.78], [5.534, 3.272, 6.437], [0.572, 6.57, 11.262], [0.074, 8.82, 5.735], [6.182, 8.06, 8.371], [6.534, 6.389, 6.344], [7.602, 4.289, 5.159], [2.514, 9.981, 5.829], [3.943, 3.288, 6.081], [4.567, 1.026, 10.219], [9.007, 8.393, 5.938], [5.409, 0.142, 11.327], [3.984, 0.674, 7.686], [2.973, 6.073, 6.25], [8.116, 2.613, 7.062], [3.692, 1.853, 5.327], [0.778, 2.881, 11.263], [1.869, 4.362, 9.35], [9.042, 3.619, 7.91], [3.614, 4.779, 5.427], [7.008, 1.477, 5.126], [5.473, 6.623, 11.093], [8.846, 6.849, 5.385], [8.465, 1.505, 13.808], [8.927, 3.908, 12.264], [8.65, 8.45, 7.536], [5.913, 5.393, 8.643], [3.356, 0.628, 9.21], [1.576, 0.449, 12.02], [0.96, 1.249, 10.817], [4.618, 3.778, 12.1], [6.134, 5.402, 10.253], [10.103, 5.571, 10.484], [5.577, 4.022, 10.817], [7.038, 2.917, 5.896], [8.024, 9.717, 9.647], [1.665, 5.462, 7.001], [4.81, 0.126, 12.819], [1.019, 6.13, 22.768], [9.844, 9.926, 15.063], [5.96, 4.483, 18.524], [8.659, 7.872, 20.759], [5.938, 0.876, 20.954], [8.844, 7.396, 16.947], [8.703, 2.62, 22.714], [1.886, 8.616, 14.3], [1.013, 2.63, 22.773], [8.973, 4.332, 18.627], [2.238, 6.702, 13.783], [2.96, 4.279, 18.738], [7.652, 8.725, 16.188], [1.012, 9.633, 22.774], [7.411, 4.371, 22.341], [6.706, 1.332, 17.023], [3.287, 8.694, 16.931], [0.824, 0.603, 17.046], [9.596, 4.588, 16.716], [4.554, 5.975, 19.009], [8.659, 4.369, 20.756], [8.703, 9.617, 22.72], [5.938, 4.376, 20.951], [2.161, 7.882, 22.345], [0.688, 0.878, 20.957], [1.554, 9.409, 16.164], [3.409, 7.887, 20.758], [3.065, 3.352, 14.957], [9.953, 2.591, 19.106], [8.659, 0.868, 20.761], [5.938, 7.879, 20.953], [2.93, 0.418, 15.29], [4.896, 4.086, 14.888], [0.686, 7.881, 20.958], [4.823, 2.627, 21.24], [7.409, 7.872, 22.344], [6.325, 2.706, 15.466], [6.436, 10.447, 15.4], [2.159, 0.881, 22.348], [8.708, 6.116, 22.714], [10.074, 2.626, 21.243], [5.064, 0.717, 17.646], [6.262, 2.624, 22.768], [3.454, 9.632, 22.719], [4.921, 4.822, 16.82], [2.005, 3.042, 17.615], [0.373, 6.225, 16.94], [4.116, 6.881, 17.086], [9.697, 0.75, 18.299], [0.95, 5.969, 15.033], [2.326, 5.863, 17.577], [1.932, 2.094, 15.883], [3.41, 4.379, 20.755], [3.459, 6.131, 22.709], [3.457, 2.634, 22.717], [10.076, 6.125, 21.242], [7.341, 3.032, 18.124], [7.955, 10.263, 17.662], [6.984, 0.659, 11.442], [10.072, 9.628, 21.246], [7.408, 0.871, 22.346], [7.48, 5.66, 18.704], [6.266, 6.125, 22.765], [4.826, 6.128, 21.237], [10.198, 5.979, 18.998], [0.688, 4.376, 20.957], [4.565, 3.105, 19.051], [7.867, 8.008, 14.346], [2.164, 4.379, 22.343], [4.822, 9.628, 21.244], [6.261, 9.624, 22.772], [3.409, 0.885, 20.762], [8.939, 1.691, 16.349], [4.597, 10.001, 16.277], [6.354, 1.211, 13.842], [0.302, 1.986, 14.532], [10.06, 9.585, 19.172], [9.865, 2.25, 12.602], [3.816, 6.524, 15.072], [9.617, 8.534, 13.577], [9.234, 7.835, 18.83], [5.818, 7.91, 16.381], [5.848, 7.21, 13.762], [2.87, 10.146, 13.273], [0.685, 8.113, 17.231], [5.34, 2.802, 13.134], [6.595, 5.258, 14.493], [8.369, 3.97, 14.876], [3.576, 7.913, 12.365]]}, "run_times": ["melt and quench of 2 cells with the learned potential PET-MAD, 64 runs (161 atoms): 1,964 to 5,217 s each on 4 vCPUs (AMD EPYC, Intel Xeon).", "r²SCAN relaxation, 127 runs (161 atoms): 102 to 968 s each on 16 vCPUs (AMD EPYC, Intel Xeon).", "HSE06 single point, 4 runs (161 atoms): 380 to 702 s each on 16 vCPUs (AMD EPYC, Intel Xeon)."]}